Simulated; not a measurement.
{"material": "amorphous SiO₂/largely crystalline HfO₂ with an oxide layer of 75% Al and 25% Pb", "family": "dipole layers between amorphous silica and largely crystalline hafnia", "design": {"dopant": "Pb", "codopant": "Al", "share": 75}, "added_cations_1e14_per_cm2": {"Al": 5.44, "Pb": 1.81}, "method": "Learned potentials made this structure. NEP89 quenched the two films, and PET-MAD relaxed them, and then, with every mass set to 25 u, melted the middle of the stack at 5000 K, held it at 3200 K for 4.5 ps, cooled it to 1400 K in 9 ps and then to 100 K, and relaxed it. r²SCAN at 500 eV (PAW, Γ point, dipole correction) then relaxed it for up to 12 steps, towards 0.12 eV/Å. Atoms tagged 0 stayed where the potentials put them, and those tagged 2 moved as one body. The undoped stacks' and crystalline oxides' values were calculated beforehand in the DFT code, with the same PAW files. A threshold shift is the vacuum step of a blank, which is the same stack with a layer of HfO₂, less this stack's.", "check_against_measurements": "This method missed its check: for six elements, differences between mean shifts were 0.32 V off, where 0.25 was allowed and predicting no change gives 0.44. That supports a large change's direction, and not its size. The other quantities are unchecked. Measured with Al alone, in other stacks: +40 mV for each 10¹⁴/cm² (Suarez-Segovia et al., IEEE Electron Device Letters), and +0.12 V for 0.56 nm of its oxide (Zheng et al., IEEE Transactions on Electron Devices, 2022). No measured shift was compared for Pb.", "limits": "There is no silicon channel, gate metal or fixed charge, and the layer was put at the interface by hand. The potentials have no explicit long-range electrostatics. PET-MAD's energies favour large dipoles more than r²SCAN's do, so it probably exaggerates differences between layers. The slab's free faces can set its gap. The melt's height is fixed by an assumed volume for each oxide, which the added thickness mostly repeats.", "note": "This is one small glass. Its step scatters from glass to glass by 0.6 to 1.2 V, depending on the layer, so only the mean of many is a prediction. A state's shares are as the DFT code divides it among the atoms, and another division would give other shares.", "zero_of_the_shifts": "The blank only adds HfO₂ to HfO₂, which should shift nothing, yet its vacuum step lies 0.26 ± 0.05 V from that of the stack with no layer, for an unknown cause. So the zero of these shifts is unsure by about that much, and those from the blank were mostly more negative than the measured ones. This layer's mean shift is negative from the blank and positive from the stack with no layer, so the calculation doesn't show which way it moves a threshold.", "threshold_shift_of_all_cells_V": {"mean": -0.208, "standard_error": 0.081, "cells": 128, "mean_from_the_stack_with_no_layer": 0.057}, "r2SCAN": {"vacuum_step_hafnia_less_silica_eV": -0.696, "slab_gap_eV": 4.37, "highest_filled_state_shares": {"O": 0.9, "Si": 0.0, "Hf": 0.02, "Pb": 0.06, "Al": 0.01}, "lowest_empty_state_shares": {"O": 0.4, "Si": 0.0, "Hf": 0.57, "Pb": 0.02, "Al": 0.01}, "threshold_shift_V": -0.279, "largest_force_left_eV_per_angstrom": 0.113, "dopants": {"Al": {"effective_coordination_number": 4.11, "oxygen_bond_angstrom": 1.789, "share_of_its_oxygens_on_Si": 0.11, "share_of_its_oxygens_on_Hf": 0.79}, "Pb": {"effective_coordination_number": 2.89, "oxygen_bond_angstrom": 2.335, "share_of_its_oxygens_on_Si": 0.2, "share_of_its_oxygens_on_Hf": 0.4}}, "Si_O_Si_bridges": 45, "oxygens_on_one_Si": 6, "O_O_bonds": 0}, "structure_from_the_learned_potentials": {"cell_angstrom": [10.5, 10.5, 29.0], "elements": "O O O O O O Si O Si Si Si O O O O O Si Si Si O O O O O O Si Si Si O O O Si O O O O Si O O O O Si O O O O Si Si O O Si Si O O Si O O O O O Si Si Si Si O O O Si O O O Si O O Hf O O Hf O Hf O O O Hf O Hf O O O O Hf O Hf Hf Hf Hf O O O O O O Hf O O O Hf O Hf O O O O Hf O O Hf Hf O O O Hf O O Hf O Hf O O O Hf Hf O O O Hf Hf O O O O Hf O O Pb O O O O Al O O Al Al O O O Pb Al Al O Al O", "tags": "1011100110110100010100100110001000010111100100001000111100111110010101012111221222212211122121112112112221111211222212122112211221112212211122211111111111111111111", "positions_angstrom": [[7.729, 2.604, 9.903], [5.072, 6.774, 6.56], [4.176, 4.706, 13.217], [8.128, 4.234, 11.891], [0.797, 8.314, 12.05], [7.881, 7.636, 6.223], [1.552, 8.604, 6.566], [5.095, 6.867, 10.302], [4.673, 5.399, 9.601], [4.148, 9.952, 6.398], [8.279, 0.077, 11.729], [2.098, 6.194, 12.699], [2.979, 3.093, 6.468], [4.541, 0.345, 12.918], [3.766, 5.393, 8.29], [9.77, 1.144, 8.655], [4.413, 2.364, 6.699], [4.742, 0.488, 14.564], [8.202, 1.289, 9.059], [3.938, 4.424, 10.617], [1.189, 4.68, 8.049], [5.832, 3.13, 6.391], [1.973, 0.152, 12.208], [2.469, 7.542, 7.43], [9.342, 5.638, 5.502], [0.916, 6.744, 11.722], [3.382, 0.873, 11.925], [9.357, 4.074, 5.949], [6.7, 7.83, 8.415], [0.802, 9.751, 7.429], [1.116, 6.47, 10.103], [0.252, 5.694, 8.91], [4.373, 0.968, 5.851], [9.897, 6.681, 7.91], [2.63, 5.498, 5.967], [7.84, 6.648, 10.653], [3.447, 0.871, 8.852], [7.835, 1.576, 12.302], [0.757, 9.821, 9.966], [6.247, 5.176, 9.128], [9.993, 6.041, 12.125], [7.42, 2.819, 6.671], [1.883, 1.278, 8.669], [3.915, 6.813, 14.752], [0.444, 3.66, 5.861], [4.423, 2.023, 8.287], [1.805, 4.212, 6.592], [0.62, 0.262, 8.668], [7.665, 9.313, 12.415], [3.784, 10.035, 7.991], [9.432, 7.019, 6.37], [6.34, 7.835, 6.837], [4.932, 4.588, 16.126], [9.641, 4.888, 9.794], [6.611, 6.727, 9.606], [2.004, 4.235, 17.613], [8.34, 2.939, 5.263], [7.462, 1.465, 7.604], [7.126, 5.613, 16.652], [3.822, 0.587, 10.395], [4.299, 3.665, 11.995], [8.878, 5.445, 11.108], [3.071, 5.694, 13.915], [3.541, 6.37, 7.015], [8.438, 3.956, 7.347], [7.919, 0.07, 10.099], [2.795, 9.296, 5.693], [7.346, 2.869, 11.45], [5.598, 9.187, 6.273], [9.886, 0.117, 12.003], [0.24, 7.899, 5.826], [0.725, 9.846, 11.577], [7.732, 3.089, 21.719], [6.367, 6.275, 19.303], [1.846, 6.756, 19.701], [1.524, 2.12, 16.02], [7.731, 10.09, 21.72], [3.893, 1.336, 22.216], [9.26, 0.996, 15.766], [1.228, 6.585, 23.311], [7.775, 1.338, 23.676], [10.26, 6.587, 21.918], [10.259, 3.086, 21.92], [0.252, 1.208, 17.195], [2.522, 4.835, 23.688], [1.228, 3.085, 23.312], [7.016, 0.353, 17.524], [1.376, 7.514, 16.049], [9.029, 7.881, 16.486], [7.775, 4.837, 23.674], [6.482, 3.084, 23.306], [1.54, 9.811, 17.287], [9.145, 4.836, 22.204], [2.221, 3.348, 19.488], [8.589, 3.186, 19.318], [8.01, 10.137, 19.476], [0.082, 1.335, 23.732], [1.216, 4.86, 20.101], [3.664, 1.433, 20.149], [5.336, 1.334, 23.737], [4.249, 1.926, 15.067], [3.952, 9.861, 18.065], [1.228, 10.084, 23.312], [0.081, 4.836, 23.734], [2.482, 6.588, 21.73], [5.099, 7.669, 16.806], [3.24, 3.221, 16.186], [1.358, 1.432, 19.033], [5.195, 2.824, 19.597], [10.258, 10.085, 21.921], [1.076, 8.642, 19.6], [6.792, 3.475, 18.449], [5.006, 10.085, 21.924], [6.482, 6.584, 23.305], [2.522, 1.338, 23.689], [5.335, 8.334, 23.737], [3.157, 8.469, 16.43], [9.145, 1.336, 22.204], [9.566, 10.171, 18.2], [2.48, 3.09, 21.729], [7.733, 6.589, 21.719], [5.011, 7.538, 18.825], [6.881, 6.879, 14.59], [2.523, 8.337, 23.686], [3.894, 8.335, 22.215], [8.732, 8.186, 19.942], [0.903, 5.62, 16.546], [5.335, 4.835, 23.737], [7.774, 8.336, 23.674], [6.218, 1.099, 19.731], [10.477, 8.45, 17.652], [2.41, 10.205, 19.435], [0.081, 8.334, 23.734], [5.006, 3.085, 21.924], [8.848, 5.024, 20.046], [6.482, 10.084, 23.306], [9.146, 8.335, 22.204], [3.228, 2.473, 12.161], [8.935, 1.379, 20.118], [3.62, 8.27, 20.173], [5.006, 6.584, 21.923], [3.893, 4.835, 22.216], [2.48, 10.091, 21.73], [3.939, 4.433, 20.049], [5.917, 8.299, 13.105], [9.679, 5.325, 15.583], [0.299, 6.512, 18.27], [3.049, 6.958, 18.103], [5.796, 3.101, 11.814], [5.542, 6.295, 15.726], [6.308, 0.216, 14.858], [9.773, 2.904, 17.835], [7.934, 6.57, 19.936], [8.293, 6.521, 15.716], [6.24, 9.075, 19.194], [4.113, 2.626, 17.956], [2.238, 4.816, 15.027], [9.327, 3.064, 14.636], [7.48, 0.964, 15.953], [6.518, 3.991, 16.729], [3.827, 9.772, 15.142], [5.542, 0.035, 18.436], [7.316, 2.767, 15.761]]}, "structure_after_r2SCAN": {"cell_angstrom": [10.5, 10.5, 29.0], "elements": "O O O O O O Si O Si Si Si O O O O O Si Si Si O O O O O O Si Si Si O O O Si O O O O Si O O O O Si O O O O Si Si O O Si Si O O Si O O O O O Si Si Si Si O O O Si O O O Si O O Hf O O Hf O Hf O O O Hf O Hf O O O O Hf O Hf Hf Hf Hf O O O O O O Hf O O O Hf O Hf O O O O Hf O O Hf Hf O O O Hf O O Hf O Hf O O O Hf Hf O O O Hf Hf O O O O Hf O O Pb O O O O Al O O Al Al O O O Pb Al Al O Al O", "tags": "1011100110110100010100100110001000010111100100001000111100111110010101012111221222212211122121112112112221111211222212122112211221112212211122211111111111111111111", "positions_angstrom": [[7.705, 2.595, 9.89], [5.072, 6.774, 6.56], [4.078, 4.611, 13.199], [8.079, 4.21, 11.858], [0.782, 8.29, 12.044], [7.881, 7.636, 6.223], [1.552, 8.604, 6.566], [5.089, 6.856, 10.286], [4.673, 5.39, 9.597], [4.148, 9.952, 6.398], [8.169, 0.011, 11.701], [2.022, 6.089, 12.607], [2.979, 3.093, 6.468], [4.378, 0.262, 12.878], [3.766, 5.393, 8.29], [9.77, 1.144, 8.655], [4.413, 2.364, 6.699], [4.454, 0.279, 14.527], [8.202, 1.289, 9.059], [3.926, 4.404, 10.584], [1.189, 4.68, 8.049], [5.832, 3.13, 6.391], [1.836, 0.193, 12.17], [2.469, 7.542, 7.43], [9.342, 5.638, 5.502], [0.858, 6.727, 11.693], [3.27, 0.843, 11.882], [9.357, 4.074, 5.949], [6.7, 7.83, 8.415], [0.802, 9.751, 7.429], [1.091, 6.49, 10.078], [0.252, 5.694, 8.91], [4.373, 0.968, 5.851], [9.897, 6.681, 7.91], [2.63, 5.498, 5.967], [7.839, 6.621, 10.611], [3.447, 0.871, 8.852], [7.754, 1.526, 12.269], [0.706, 9.801, 9.951], [6.237, 5.167, 9.098], [9.938, 6.035, 12.09], [7.42, 2.819, 6.671], [1.883, 1.278, 8.669], [3.669, 6.664, 14.726], [0.444, 3.66, 5.861], [4.423, 2.023, 8.287], [1.805, 4.212, 6.592], [0.62, 0.262, 8.668], [7.497, 9.265, 12.359], [3.784, 10.035, 7.991], [9.432, 7.019, 6.37], [6.34, 7.835, 6.837], [4.59, 4.384, 16.048], [9.646, 4.86, 9.776], [6.599, 6.713, 9.591], [1.613, 4.02, 17.474], [8.34, 2.939, 5.263], [7.462, 1.465, 7.604], [6.821, 5.346, 16.546], [3.782, 0.538, 10.382], [4.243, 3.614, 11.954], [8.849, 5.407, 11.076], [2.897, 5.535, 13.859], [3.541, 6.37, 7.015], [8.438, 3.956, 7.347], [7.877, 0.054, 10.059], [2.795, 9.296, 5.693], [7.296, 2.841, 11.433], [5.598, 9.187, 6.273], [9.769, 0.021, 11.995], [0.24, 7.899, 5.826], [0.635, 9.813, 11.56], [7.272, 2.841, 21.586], [5.961, 5.996, 19.176], [1.446, 6.509, 19.55], [1.127, 1.947, 15.864], [7.271, 9.842, 21.587], [3.433, 1.087, 22.084], [8.926, 0.71, 15.658], [0.768, 6.336, 23.179], [7.316, 1.089, 23.544], [9.8, 6.338, 21.785], [9.799, 2.838, 21.787], [-0.084, 0.957, 17.078], [2.063, 4.587, 23.555], [0.768, 2.836, 23.179], [6.654, 0.076, 17.446], [1.05, 7.339, 15.91], [8.666, 7.674, 16.357], [7.315, 4.588, 23.542], [6.023, 2.835, 23.173], [1.185, 9.629, 17.154], [8.685, 4.587, 22.071], [1.796, 3.114, 19.359], [8.189, 2.927, 19.192], [7.637, 9.872, 19.343], [-0.378, 1.086, 23.599], [0.784, 4.62, 19.946], [3.236, 1.188, 20.017], [4.876, 1.086, 23.605], [3.976, 1.701, 15.07], [3.578, 9.639, 17.956], [0.769, 9.835, 23.179], [-0.379, 4.588, 23.601], [2.022, 6.34, 21.598], [4.803, 7.477, 16.746], [2.877, 3.017, 16.098], [0.944, 1.194, 18.916], [4.779, 2.595, 19.491], [9.798, 9.836, 21.788], [0.675, 8.394, 19.44], [6.387, 3.209, 18.329], [4.546, 9.836, 21.792], [6.022, 6.335, 23.172], [2.063, 1.09, 23.556], [4.875, 8.085, 23.604], [2.841, 8.26, 16.315], [8.686, 1.087, 22.072], [9.206, 9.929, 18.079], [2.021, 2.841, 21.596], [7.273, 6.34, 21.586], [4.63, 7.287, 18.738], [6.592, 6.666, 14.516], [2.063, 8.089, 23.553], [3.435, 8.086, 22.082], [8.319, 7.922, 19.819], [0.599, 5.433, 16.39], [4.875, 4.586, 23.604], [7.315, 8.088, 23.541], [5.78, 0.871, 19.621], [10.138, 8.232, 17.493], [2.017, 9.967, 19.322], [-0.379, 8.085, 23.601], [4.546, 2.836, 21.792], [8.419, 4.772, 19.914], [6.022, 9.835, 23.174], [8.686, 8.086, 22.071], [3.149, 2.444, 12.075], [8.507, 1.127, 19.987], [3.191, 8.029, 20.036], [4.547, 6.335, 21.79], [3.433, 4.586, 22.083], [2.021, 9.842, 21.597], [3.501, 4.215, 19.93], [5.757, 8.253, 13.149], [9.38, 5.12, 15.46], [-0.06, 6.283, 18.092], [2.672, 6.725, 17.952], [5.744, 3.056, 11.786], [5.263, 6.097, 15.676], [6.006, -0.093, 14.809], [9.362, 2.633, 17.708], [7.52, 6.312, 19.81], [7.987, 6.278, 15.621], [5.84, 8.82, 19.122], [3.673, 2.424, 17.866], [1.988, 4.637, 14.882], [9.088, 2.779, 14.616], [7.16, 0.706, 15.894], [6.169, 3.734, 16.613], [3.498, 9.563, 15.007], [5.165, -0.222, 18.355], [6.972, 2.491, 15.672]]}, "run_times": ["melt and quench of 2 cells with the learned potential PET-MAD, 64 runs (163 atoms): 2,264 to 5,360 s each on 4 vCPUs (AMD EPYC, Intel Xeon).", "r²SCAN relaxation, 128 runs (163 atoms): 98 to 851 s each on 16 vCPUs (AMD EPYC, Intel Xeon).", "HSE06 single point, 4 runs (163 atoms): 408 to 839 s each on 16 vCPUs (AMD EPYC, Intel Xeon)."]}